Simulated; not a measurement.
{"formula": "BaCdSb2", "space_group": "I4/mmm", "property": "surface energy and work function", "of": {"face": "(1 0 5)", "termination": "half a plane of Sb, with Cd at 0.83 Å beneath it as cut"}, "method": {"name": "r²SCAN+rVV10 on a slab", "program": "dft", "known_error": "In our r²SCAN tests, work functions were 0.2 eV too low on average and up to 0.7 (37 faces of 16 crystals), and five elements' mean surface energies within 21% of measurement; compounds' are untested."}, "notes": ["The surface stress is rough: in our test on one face of a metal, it went from 0.8 to 1.9 N/m with the mesh and the thickness.", "The cut leaves half of one plane on each side, and a face that ends in a whole plane can have very different values.", "The cut breaks 10.5 Ba–Sb (3.57 Å), 2.6 Cd–Cd (3.22 Å), 2.6 Cd–Sb (2.93 Å) and 2.6 Sb–Sb (3.22 Å) bonds per nm², for the two new faces together.", "The slab is bare and stoichiometric. A learned potential (PET-OMat) chose its cut and starting positions, from which r²SCAN+rVV10 relaxed it, with its middle held. A reconstruction may have been missed, and no other thickness was tried.", "The values leave out spin–orbit coupling.", "The remaining notes are on the crystal's structure and ground state.", "A real form can lie above another if it is made at high pressure or temperature. DFT can also misrank two forms, as r²SCAN puts rutile above anatase, and hcp Co above bcc."], "caution": "Some of these results are doubtful; see the notes after them.", "structure": {"cell": {"a": 4.553, "c": 24.508}, "sites": [["Ba", "4e", 0, 0, 0.1122], ["Cd", "4d", 0, 0.5, 0.25], ["Sb", "4c", 0, 0.5, 0], ["Sb", "4e", 0, 0, 0.3251]], "relaxed_in": "r²SCAN+rVV10", "starting_structure": "a calculated one from the Materials Project", "slab": {"atoms": 64, "thickness_A": 13.3, "surface_cell": {"a": 4.55, "b": 33.45, "gamma": 90.0}}}, "values": {"surface_energy_J_per_m2": 0.57, "work_function_eV": 3.46, "tensile_surface_stress_averaged_over_directions_N_per_m": 0.4, "outer_atoms_move_out_from_slab_middle_A": {"Sb": -0.17}}, "ground_state": {"method": "r²SCAN+rVV10", "program": "dft", "energy_above_hull_meV_per_atom": 16, "magnetic_order": "none"}, "notes_on_the_results": {"notes": ["Relaxed in a learned potential, the crystal itself gains a little by distorting, which may have lowered this surface energy by up to 0.03 J/m².", "Another cut of this face gives 0.57 J/m², as the mean of its two sides.", "The remaining notes are on the crystal's structure and ground state.", "The crystal lies 16 meV per atom above another structure of this formula, one from our own calculations in space group Imm2."]}, "run_times": {"this_property": ["The learned potential PET-OMat, first guess at the structure, which DFT may not use (8 atoms): 7 s on 4 vCPUs (AMD EPYC).", "The learned potential PET-OMat, screening and relaxations of candidate slabs, 3 runs (at most 112 atoms): from 28 s (1 face) to 2.8 min (13 faces) on 16 vCPUs, summing to 4.1 min.", "r²SCAN+rVV10 relaxation in a fixed cell, 5 runs (cell with vacuum): from 44 s (16 atoms, 36 k-points, 5 steps) to 4.7 min (64 atoms, 16 k-points, 7 steps) on 16 vCPUs (AMD EPYC), summing to 12 min.", "r²SCAN+rVV10 single point, 10 runs: from 25 s (8 atoms, 960 k-points) to 2.8 min (64 atoms, 24 k-points, cell with vacuum) on 16 vCPUs (AMD EPYC), summing to 11 min.", "Together these used 7.0 vCPU-hours.", "These runs were for 5 cuts of its faces together."]}}